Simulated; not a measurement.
{"formula": "BaFe2Se3", "space_group": "Pm", "property": "surface energy and band edges", "of": {"face": "(1 0 -1)", "terminations": ["Ba, with 2 Se at 0.44 Å beneath it as cut", "Ba, with Se at 0.40 Å beneath it as cut"]}, "method": {"name": "r²SCAN+rVV10 on a slab", "program": "dft"}, "notes": ["The cut breaks 12.3 Ba–Se (3.31 to 3.64 Å) bonds per nm², besides 4.1 Ba–Se (4.01 to 4.02 Å) contacts, for the two new faces together.", "The slab's two sides differ, so its energy and stress are their means, and any pair of numbers is in the order of the terminations.", "The slab is bare and stoichiometric. A learned potential (PET-OMat) chose its cut.", "The remaining notes are on the crystal's structure and ground state.", "r²SCAN's large moments can open a gap in a chalcogenide or pnictide of Fe, Co or Ni that is really a metal, as FeSe is, though a real gap may also be over twice as wide.", "r²SCAN+rVV10 can choose the wrong magnetic order, or give one to a crystal that really has none."], "caution": "Some of these results are doubtful; see the notes after them.", "values": {"mean_surface_energy_J_per_m2": null, "ionisation_energy_eV": null, "electron_affinity_eV": null}, "structure": {"cell": {"a": 7.526, "b": 5.403, "c": 7.591, "beta": 106.54}, "sites": [["Ba", "1a", 0, 0, 0], ["Ba", "1b", 0.3607, 0.5, 0.6459], ["Fe", "2c", 0.5244, 0.234, 0.2003], ["Fe", "2c", 0.8362, 0.2366, 0.457], ["Se", "1a", 0.102, 0, 0.4536], ["Se", "1a", 0.4504, 0, 0.9199], ["Se", "1a", 0.5674, 0, 0.4957], ["Se", "1b", 0.2673, 0.5, 0.1927], ["Se", "1b", 0.7815, 0.5, 0.1848], ["Se", "1b", 0.912, 0.5, 0.7267]], "relaxed_in": "r²SCAN+rVV10", "starting_structure": "a calculated one from the Materials Project", "slab": {"atoms": 72, "thickness_A": 18.2, "surface_cell": {"a": 10.53, "b": 10.53, "gamma": 61.7}}}, "ground_state": {"method": "r²SCAN+rVV10", "program": "dft", "energy_above_hull_meV_per_atom": 0, "magnetic_order": "antiferromagnetic"}, "notes_on_the_results": {"notes": ["As cut, the slab has an electric field inside, from a polar cut or from charge that passes between its sides, and it wasn't relaxed. Another termination of this face needn't have one. Such a field tilts a slab's levels, and makes its energy depend on its thickness. So its figures are unreliable, and none is given as a value.", "The remaining notes are on the crystal's structure and ground state.", "The crystal's relaxation began in space group Cmcm with 12 atoms in the primitive cell, and didn't keep that symmetry."], "on_the_method": {"known_error": "None applies, since it gives no value."}}, "run_times": {"this_property": ["The learned potential PET-OMat, first guess at the structure, which DFT may not use (24 atoms): 12 s on 4 vCPUs (AMD EPYC).", "The learned potential PET-OMat, screening and relaxations of candidate slabs, 5 runs (at most 96 atoms): from 75 s (1 face) to 3.2 min (13 faces) on 16 vCPUs, summing to 9.4 min.", "r²SCAN+rVV10 single point, 16 runs (spin-polarised): from 23 s (24 atoms, 54 k-points) to 8.2 min (24 atoms, 360 k-points) on 16 vCPUs, summing to 51 min.", "r²SCAN+rVV10 single point, 2 runs (24 atoms, spin-polarised): 2.2 min (80 k-points) and 2.4 min (60 k-points) on 4 vCPUs (AMD EPYC).", "r²SCAN+rVV10 single point, 2 runs (120 atoms, spin-polarised, cell with vacuum): 5.0 min (20 k-points) and 7.6 min (25 k-points) on 32 vCPUs.", "r²SCAN+rVV10 relaxation in a fixed cell (48 atoms, 9 k-points, spin-polarised, cell with vacuum, 6 steps): 7 s on one H100 GPU.", "r²SCAN+rVV10 relaxation in a fixed cell, 2 runs (72 atoms, spin-polarised, cell with vacuum): 3.4 min (9 k-points, 6 steps) and 5.3 min (6 k-points, 7 steps) on 16 vCPUs (AMD EPYC).", "r²SCAN+rVV10 relaxation in a fixed cell (120 atoms, 6 k-points, spin-polarised, cell with vacuum, 6 steps): 7.7 min on 32 vCPUs (AMD EPYC).", "r²SCAN+rVV10 single point with band energies, 4 runs (spin-polarised): from 17 s (24 atoms, 12 k-points, bands at 1 k-point) to 20 min (120 atoms, 6 k-points, bands at 12 k-points, cell with vacuum) on 16 vCPUs (AMD EPYC), summing to 25 min.", "HSE06 single point with band energies (24 atoms, 12 k-points, bands at 3 k-points, spin-polarised): 2.1 min on 32 vCPUs (AMD EPYC).", "HSE06 single point (48 atoms, 4 k-points, spin-polarised, cell with vacuum): 3.1 h on 32 vCPUs (AMD EPYC).", "HSE06 single point (72 atoms, 4 k-points, spin-polarised, cell with vacuum): 40 min on 32 vCPUs (Intel Xeon).", "Together these used 156 vCPU-hours and 7 s of an H100.", "These runs were for 5 cuts of its faces together."]}}